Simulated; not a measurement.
{"molecule": "Pt(CO)4", "what": "The cross section and rate for the ionisation of tetracarbonylplatinum by electrons, with its polarisability, in the gas", "formula": "C4O4Pt", "ligands": {"CO": "carbonyl"}, "about": "Each species is calculated as one molecule in vacuum, in its lowest form found. Molecules are chosen to fill series, and some have never been made.", "series": ["The ions of M(CO)4, in the gas", "The ions of Pt(CO)3L (L neutral), in the gas", "The ions of Pt(CO)ₙ, in the gas"], "method": {"structure": "The lowest form found of the neutral, a singlet, from starts that the learned potential OrbMol-v2 proposed. It was relaxed in ωB97X-D3(BJ), in PySCF.", "cross_section": "The binary-encounter-Bethe (BEB) model of Kim and Rudd (Phys. Rev. A 50, 3954), a formula with no fitted constant, on the binding and kinetic energies of Hartree–Fock orbitals from PySCF 2.15.1. Those are in def2-TZVP. The level with the largest share (100%) of the orbital that ωB97X-D3(BJ)'s ion lacks is moved to ωB97M-V's vertical ionisation energy, as is any that lies above that, and the others keep Hartree–Fock's energies, which are often too deep. The rates depend strongly on those levels, so they're rougher than the peak. It's the total over all the ions that a collision gives, but leaves out excitation followed by autoionisation. Orbitals of like energies are listed together. Atoms beyond Ne have that basis uncontracted, and SBKJC core potentials, after Huo and Kim (Chem. Phys. Lett. 319, 576). Ionisation from those cores is left out.", "on_G₀W₀'s_levels": "The same sum, on ωB97X-D3(BJ)'s orbitals in that basis, with their binding energies from PySCF's G₀W₀ (density-fitted, by analytic continuation), and with no level moved. Each estimates a band of the photoelectron spectrum, without spin–orbit coupling, though beyond about 20 eV a real band often breaks up into satellites. Levels that DFT puts deeper than 40 eV only keep DFT's energies, and are marked so. A level's make-up is Löwdin's, in the free atoms' orbitals.", "dipole_and_polarisability": "ωB97M-V without its VV10 term, in PySCF, with all electrons in x2c-TZVPPall and diffuse functions. The polarisability is the electronic part alone, from the dipole in small static fields."}, "checks_against_measurements": ["On 1 measured peak cross section of a transition metal's compound, BEB on Hartree–Fock's levels is off by 0.30 Å² (2.0%), but that is too few to judge. BEB on G₀W₀'s levels is off by 9.7%.", "The rates, and the cross sections away from the peak, aren't checked.", "On 23 measured first photoelectron bands of transition metals' compounds (mostly closed shells), G₀W₀ is off by a mean of 0.25 eV (2.6%) and at most 0.7 eV, which passes the limit of 5% that was set beforehand. Their deeper levels aren't checked.", "On 16 measured polarisabilities (of hydrides, halides, three metallocenes and OsO4), ωB97M-V is off by a mean of 0.31 Å³ (3.6%), which passes the limit of 6% that was set beforehand, as do its trends. It had no case like this one, so this counts as unchecked."], "vertical_ionisation_energy_eV": {"ωB97M-V": 9.14, "PBE0-D3(BJ)": 9.27, "r²SCAN-D4": 9.34, "B2GP-PLYP-D3(BJ)": 9.42}, "Hartree–Fock_orbitals_[binding_eV,kinetic_eV,electrons]": [[10.1, 53.3, 6, "moved to the ionisation energy"], [13.0, 61.0, 4], [17.8, 53.1, 12], [18.1, 51.3, 4], [18.8, 52.2, 6], [19.6, 49.5, 2], [22.3, 68.9, 6], [22.8, 59.3, 2], [41.5, 78.0, 8], [72.1, 63.8, 6], [122.1, 49.0, 2], [310.3, 436.2, 8], [562.4, 794.4, 8]], "BEB_cross_section_Å²": {"10 eV": 0.299, "12 eV": 1.02, "15 eV": 2.17, "20 eV": 4.31, "30 eV": 9.16, "50 eV": 13.9, "70 eV": 15.4, "100 eV": 15.8, "200 eV": 13.5, "500 eV": 8.41, "1000 eV": 5.23}, "its_peak": {"eV": 92, "Å²": 15.8}, "BEB_rate_coefficient_for_Maxwellian_electrons_m³_per_s": {"kT = 2 eV": {"value": 4.7e-16, "with_the_methods'_highest_and_lowest_ionisation_energies": [3.9e-16, 4.7e-16]}, "kT = 3 eV": {"value": 3.1e-15, "with_the_methods'_highest_and_lowest_ionisation_energies": [2.8e-15, 3.1e-15]}, "kT = 5 eV": {"value": 1.8e-14, "with_the_methods'_highest_and_lowest_ionisation_energies": [1.7e-14, 1.8e-14]}, "kT = 10 eV": {"value": 9.4e-14, "with_the_methods'_highest_and_lowest_ionisation_energies": [9.1e-14, 9.4e-14]}}, "on_G₀W₀'s_levels": {"G₀W₀_levels_[binding_eV,kinetic_eV,electrons,make-up]": [[9.1, 54.2, 6, "47% Pt 5d"], [11.3, 61.8, 4, "82% Pt 5d"], [16.3, 54.1, 22, "55% O 2p, 27% C 2p"], [17.2, 56.5, 2, "48% O 2p, 20% C 2p"], [19.3, 67.4, 6, "44% O 2p, 24% C 2s"], [19.7, 53.2, 2, "31% C 2s, 25% O 2p"], [35.3, 79.2, 8, "57% O 2s"], [64.7, 64.5, 6, "99% Pt 5p", "DFT's"], [110.6, 50.3, 2, "96% Pt 5s", "DFT's"], [283.7, 435.4, 8, "99% C 1s", "DFT's"], [525.7, 793.7, 8, "100% O 1s", "DFT's"]], "BEB_cross_section_Å²": {"10 eV": 0.299, "12 eV": 1.1, "15 eV": 2.45, "20 eV": 5.52, "30 eV": 11.2, "50 eV": 16.3, "70 eV": 17.9, "100 eV": 18.1, "200 eV": 15.3, "500 eV": 9.44, "1000 eV": 5.85}, "its_peak": {"eV": 88, "Å²": 18.2}, "BEB_rate_coefficient_for_Maxwellian_electrons_m³_per_s": {"kT = 2 eV": 5.2e-16, "kT = 3 eV": 3.6e-15, "kT = 5 eV": 2.2e-14, "kT = 10 eV": 1.1e-13}, "agreement": "Its first level, at 9.12 eV, is 1% below ωB97M-V's vertical ionisation energy without its spin–orbit shift. Its peak is 15% above that on Hartree–Fock's levels, and its rate at kT = 3 eV is 16% above theirs."}, "in_ωB97M-V": {"dipole_moment_D": 0.0, "mean_polarisability_Å³": 14.3}, "atoms_in_ωB97X-D3(BJ)_Å": "Pt 0.000 0.000 0.000; C -1.909 -0.511 0.137; O -3.001 -0.804 0.213; C 0.624 0.716 1.739; O 0.984 1.125 2.732; C 0.215 1.386 -1.399; O 0.340 2.179 -2.199; C 1.076 -1.592 -0.480; O 1.693 -2.503 -0.755", "run_times": ["ωB97X-D3(BJ) relaxations of a neutral species, with its vibrations, and its single points in four functionals and with spin–orbit coupling, and its ions at that structure, its Hartree–Fock orbitals and its dipole in small fields, in PySCF (9 atoms): 1,158 s on 8 vCPUs (AMD EPYC).", "ωB97X-D3(BJ) single points of a neutral and its cation, with the neutral's Hartree–Fock orbitals and G0W0 levels, in PySCF (9 atoms): 102 s on 8 vCPUs (AMD EPYC)."]}